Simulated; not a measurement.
{"formula": "Ra2PtAmO6", "space_group": "Fm-3m", "property": "magnetic ground state among collinear orders", "method": {"name": "r²SCAN", "program": "dft", "known_error": "On compounds of Ce, Yb and the actinides in our tests, it told rightly whether a magnet has a net moment or is an antiferromagnet in 29 of 41, and gave moments to 30 of 43 that have no magnetic order."}, "notes": ["The moments are spins alone, and a site's is that within a sphere whose radius is about 0.4 of its atom's shortest bond.", "A partly filled 5f shell has several states in r²SCAN, and a calculation can end in one that is up to 0.1 eV per atom above the lowest, with another gap and another ranking of the magnetic orders. In our tests against measurement, r²SCAN bound trivalent americium too weakly, by about 0.8 eV for each Am atom, and tetravalent by 0.4. So it can make americium divalent where it really isn't.", "The moments on americium are the spins alone, without the orbital moment. In trivalent americium, the usual kind, the orbital moment cancels the spin, so americium may really have no moment.", "r²SCAN puts the filled 5f levels of americium too high and the empty ones too low, so the real gap may be much wider than r²SCAN's, as it was by 1.5 to 2 eV in our tests of three dioxides.", "The ground state leaves out spin–orbit coupling, which may narrow its gap."], "values": {"magnetic_order": "ferromagnetic", "kind_of_order_is_decided_in_this_method": true, "net_moment_μB_per_formula_unit": 5.0, "magnetisation_T": 0.38, "site_moments_μB": {"Am": 4.57, "O": [-0.01, -0.06]}, "list_of_orders": null}, "structure": {"cell": {"a": 8.486}, "sites": [["Ra", "8c", 0.25, 0.25, 0.25], ["Pt", "4a", 0, 0, 0], ["Am", "4b", 0.5, 0.5, 0.5], ["O", "24e", 0.2401, 0, 0]], "relaxed_in": "r²SCAN", "starting_structure": "a guess, made by putting other elements into another crystal's structure, with its cell estimated from like compounds, by learned potentials and a fit to DFT's volumes"}, "ground_state": {"method": "r²SCAN", "program": "dft", "energy_above_hull_meV_per_atom": null}, "notes_on_the_results": {"notes": ["This is the lowest state found from ten collinear starts. With the two compared states relaxed and with the full k-points, the best other state lies 6.8 meV per Am higher.", "An order of the f orbitals shifts atoms by up to 0.02 Å, which is averaged out in the structure that is given. Before that averaging, Am has 6 O (2 at 2.19, 2 at 2.20 and 2 at 2.22 Å).", "The f electrons can settle in several states here, and a plain start needn't reach the lowest. So after a first relaxation and search of the magnetic orders, the DFT code searched for it, on coarse settings and with no symmetry imposed. The r²SCAN structure and order were then found again, starting from that search's orbitals, which have less symmetry than the structure that is given, as the final ones may. A lower state may still exist, as in a larger cell. The starts and orders that this record tells of are the second search's. Each search of the orbitals was also tried with a negligible U, of 10⁻⁶ eV, which can change where it ends. The crystal isn't compared with competing phases, since their orbitals weren't searched in that way. The ground state wasn't run with spin–orbit coupling."]}}